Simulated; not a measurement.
{"fragment": "H", "formula": "H", "covered_by": "I*, 5 in the cell, or 4.9 a nm²", "face": "RhAl(110)", "about": "Part of a network of reactions for the thermal atomic layer deposition of RhAl on itself. The slab was cut from the crystal at rev-vdW-DF2's lattice (a = 2.990 Å), and is 6.4 Å thick, with its lowest 50% of atoms held and Al and Rh outermost. In rev-vdW-DF2 it had the lowest surface energy of 8 endings of 5 low-index faces that aren't polar, each in its smallest cell, at chemical potentials midway between those of the film's equilibria with its two neighbouring solids. In rev-vdW-DF2's tests of this slab with Cl, CO and an adatom, a finer k-mesh than the energies' moved an energy of adsorption by up to 0.04 eV (2.3%), a wider cell (where the site was the same) by 0.009 eV (0.5%), and more held layers by 0.06 eV (3.7%), where the percentages are of those energies' mean size.", "method": "Plane-wave PAW DFT in our DFT code. rev-vdW-DF2 made the structures and vibrations, from starts that learned potentials proposed, and r²SCAN+rVV10, optB88-vdW and RPBE are single points on those structures. optB88-vdW is close kin to rev-vdW-DF2, so their agreement shows little. RPBE has no dispersion, so it binds large fragments too weakly, to the slab and to each other. A star marks what is adsorbed. Energies are electronic, with no zero-point energy unless they say so. PET-MAD ran with D3 dispersion. The slab is Al32Rh32, with its lowest 32 atoms held, in a cell of 1.01 nm² by 22.5 Å, with a dipole correction. Its k-mesh is 2×2 shifted for structures and 3×3 for energies, which are extrapolated from a Gaussian smearing of 0.2 eV. Each energy had a search for lower electronic states. rev-vdW-DF2's also tested for a magnet, and the other methods have spin only where it found one. In a bond or a structure the slab's atoms are marked (s) and the layer's (l), and z is from the slab's highest atom under the layer alone. Atoms count as bonded within 1.22 times the sum of their covalent radii plus 0.1 Å, and hollows of different stacking aren't told apart. Wavenumbers are with the slab held still, so by the reduced mass the stretch of a bond to one of its atoms is too low, by up to about half where that atom is much the lighter. The layer is held still too, so the stretch of a heavy atom's bond to one of its light atoms can be several times too low. The layer's copies are spectators, and whatever the equation names is added to them. Every structure has that same count, which stay whole on the slab but are arranged anew, and its energy is taken against the layer alone, as its own search arranged it, which needn't be the lowest way. What is added can squeeze the spectators into the rest of a small cell, which can cost more than on a wide face at this coverage. Only a metal atom that is added, bare or in a complex, may bond to spectators, and not if one of its ligands is their like. Any other bond to one counts as another species, and so as another step. Whether such a layer would form, or last at a process's temperature, isn't tested here.", "the_layer_alone_in_rev-vdW-DF2": {"copies_by_their_bonds": {"I to 1 Al and 2 Rh": 3, "I to 1 Al and 1 Rh": 2}}, "known_errors": ["Against 9 binding energies of H, O and small molecules on Ru, Rh and Ir, derived from measurements, the mean absolute error was 0.33 eV (29% of the mean size) in rev-vdW-DF2, 0.49 (43%) in r²SCAN+rVV10, 0.33 (29%) in optB88-vdW and 0.29 (25%) in RPBE. In rev-vdW-DF2, all of them were too strong. RPBE's error is mostly that of NH₃ and two alkanes, which it binds too weakly or not at all. In rev-vdW-DF2, 7 differences between them of over 0.2 eV (0.61 on average) were 25% off, and 100% had the right sign. So rev-vdW-DF2 missed our pass mark (0.2 eV and 25%, with differences under 50% off and 85% right in sign). Trends between faces are barely tested. No measured case had a halogen, a precursor or a large ligand, or was on Mo or a compound.", "That check is of clean faces. Among spectators only two values were checked, water's binding among O on Ru and CO's barrier to burning among O on Rh (with 0.44 of a layer, against the measured 0.5), and the mean absolute error was 0.18 eV (20% of the mean size) in rev-vdW-DF2, 0.33 (37%) in r²SCAN+rVV10, 0.18 (21%) in optB88-vdW and 0.27 (30%) in RPBE. These are too few for a pass.", "A lower arrangement may exist. A fragment that is no step's reactant has seldom had such a start.", "Of 161 random states and tops on covered faces, a search twice as long from another seed found one lower by over 0.1 eV for 29 (18%), by 1.12 eV at most, and only a higher one for 25. It found one for 1 of the 2 that had none.", "In 14 random cases with no spin in the narrower cells, VASP's r²SCAN+rVV10 gave the saddles' heights over their two ends within 0.008 eV of this program's on average (1.0% of their mean size), and 0.04 eV at worst."], "search": "The learned potential PET-MAD relaxed 72 starts, and then 32 changes to the lowest. Some were set aside, as it bonded to a spectator (13 starts). Another learned potential relaxed the lowest again. DFT relaxed 5 of the proposed structures.", "reaction": "0.5 H2(g) → H*", "its_energy_eV": {"covered": {"rev-vdW-DF2": -0.32, "r²SCAN+rVV10": -0.46, "optB88-vdW": -0.27, "RPBE": -0.2, "range": "0.26 eV, 83% of their mean size (0.19 eV without RPBE)", "signs": "agree"}, "clean": {"rev-vdW-DF2": -0.49, "r²SCAN+rVV10": -0.6, "optB88-vdW": -0.43, "RPBE": -0.37}}, "rise_from_the_clean_face_eV": {"rev-vdW-DF2": 0.17, "r²SCAN+rVV10": 0.14, "optB88-vdW": 0.16, "RPBE": 0.16, "range": "0.03 eV, 19% of their mean size (0.03 eV without RPBE)", "signs": "agree"}, "in_rev-vdW-DF2": {"bonded": "H to 1 Al and 2 Rh", "bonded_on_the_clean_face": "H to 1 Al and 2 Rh", "bonds_to_the_slab_Å": {"H1–Rh(s)": [1.83, 1.83], "H1–Al(s)": [1.93]}, "bader_charge_e": -0.34, "work_function_eV": {"the_layer_alone": 4.95, "with_it": 4.9}, "wavenumbers_cm-1": "687 982 1070", "to_the_nearest_spectators_Å": ["H1–I(l) 3.53", "H1–I(l) 3.54", "H1–I(l) 3.89"], "structure_Å": "H1 0.00 0.00 0.80; Al(s) 1.39 -0.98 -0.12; Rh(s) -1.25 -0.96 -0.12; Rh(s) 0.49 1.50 -0.12; I(l) 0.89 3.12 2.21; I(l) -2.64 -1.88 2.21; I(l) 1.21 -3.34 2.38"}, "run_times": ["a search for a fragment's layers with the learned potential PET-MAD (74 atoms): 1,069 s on 16 vCPUs (AMD EPYC).", "anneals by molecular dynamics, and relaxations with a learned potential, and not DFT (69 atoms): 113 s on one shared H100.", "relaxations with a learned potential, and not DFT, 2 runs (69 to 70 atoms): 1 s each on one shared H100.", "rev-vdW-DF2 relaxation of a slab in our DFT code, 9 runs (69 to 70 atoms): 26 to 115 s each on 16 vCPUs (AMD EPYC, Intel Xeon).", "rev-vdW-DF2 single point on a slab in our DFT code, with a search for lower electronic states, 4 runs (69 to 70 atoms): 41 to 260 s each on 16 vCPUs (AMD EPYC, Intel Xeon).", "a search for a fragment's poses with the learned potential PET-MAD (65 atoms): 48 s on 16 vCPUs (Intel Xeon).", "a search for a fragment's poses among spectators with the learned potential PET-MAD (70 atoms): 145 s on 16 vCPUs (Intel Xeon).", "r²SCAN+rVV10 single point on a slab in our DFT code, with a search for lower electronic states, 2 runs (69 to 70 atoms): 113 to 176 s each on 16 vCPUs (AMD EPYC, Intel Xeon).", "optB88-vdW single point on a slab in our DFT code, with a search for lower electronic states, 2 runs (69 to 70 atoms): 30 to 37 s each on 16 vCPUs (AMD EPYC).", "RPBE single point on a slab in our DFT code, with a search for lower electronic states, 2 runs (69 to 70 atoms): 27 to 37 s each on 16 vCPUs (AMD EPYC, Intel Xeon).", "rev-vdW-DF2 force constants of an adsorbate by finite differences in our DFT code (70 atoms): 58 s on 16 vCPUs (AMD EPYC)."]}